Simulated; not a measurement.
{"property": "core-level binding energies and their shifts (XPS)", "surface": "bare Ge(100), with buckled dimers (p(2×2))", "species": "Cl2 (chlorine), after a reaction on the surface. It is split into 2 × Cl (bonded to the surface's Ge). Within the adsorbate 1 Cl–Cl bond opened.", "structure_from": "r²SCAN+rVV10 in our DFT code relaxed it, after a search with a learned potential. That search was for the whole adsorbate and met this product on the way, so other products may lie lower, and the barrier to it wasn't calculated. In that functional it lies at -4.55 eV from the clean slab and the free adsorbate.", "series": ["Core levels of the products of the adsorption of the halogens on bare Ge(100), with buckled dimers (p(2×2)), changing the halogen", "Core levels of the products of the adsorption of chlorinating gases on bare Ge(100), with buckled dimers (p(2×2)), changing the gas", "Core levels of the products of the adsorption of Cl2 on the bare (100) faces of group IV, changing the crystal", "Core levels of the products of the adsorption of Cl2 on Ge(100), changing how the surface is ended"], "slab": "The slab was cut from the bulk crystal, with 7 atomic layers and an H-capped back. The lowest 2 layers and their H are held. Here its cell has 56 Ge, 16 H and 2 Cl in all, on 1.28 nm², which makes 0.78 of the added species per nm². The p(2×2) buckling stands in for the real face's closely related c(4×2).", "definition": "A binding energy is the energy that takes one electron out of that atom's core shell, with the other electrons relaxed and the nuclei held, as in the main line of an X-ray photoelectron spectrum (XPS). It counts from the clean face's vacuum level, with the substrate's own lines held where they are on the clean face, as spectra are aligned in practice. A measured spectrum counts from the sample's Fermi level, and so lies several eV lower, so it's the distances between the lines here, the substrate's included, that compare with one. A shift is this line less the other, so that a positive one is a higher binding energy. Its initial-state part is the change in the depth of the shell's Kohn–Sham level without a hole, and its final-state part is the rest, which is negative where the hole is better screened. Satellites, multiplets and vibrations are left out.", "method": "Plane-wave PAW DFT in VASP 6.6.1, in r²SCAN, HSE06 and PBEsol, all on that one structure, with a cutoff of 450 eV, real-space projectors, Gaussian smearing of 0.05 eV, a shifted 2×2 mesh, and the Coulomb kernel cut off across the vacuum. The PAW files are Ge_d, H and Cl_GW. Each energy is the difference of two self-consistent total energies, with and without the hole (ΔSCF). The hole is spherical and has no spin, and the rest of the core is frozen. The runs have no spin. The electron leaves the slab. Our own classical correction turns the thin slab, with a hole in every cell, into a thick solid with one hole. It treats the hole as a charge in a layered dielectric (after Komsa and Pasquarello, Phys. Rev. Lett. 110, 095505, 2013), whose permittivity is the slab's own answer to a field in r²SCAN. With a hole the bands' fillings are held, with few or no empty bands, so VASP's warnings of too few bands and of their order are expected. The energy is minimised until a step gains under 3 meV, or for at most 16 steps (twice, if those still gain over 30), in PBEsol from the ground state's orbitals, and then in each other functional from the last one's. That aims at the state which grows out of the ground state, though where the hole pulls an empty level down, electrons can drift into it. Ge's 3d shell is in the valence, so a hole in its 3p shell stands in for one in 3d. HSE06 took one point of that mesh, plus r²SCAN's change from there to the whole mesh. Charges are Bader's, from critic2, and count the hole's own. They're only a rough guide to a shift, since a hole makes its atom's basin swell, and the border between two atoms of one element moves easily. So a species' gain of Bader electrons overstates what the hole draws from the slab, most of all where its atom is bonded to the surface. A bond here is a distance within about 0.4 Å of the sum of two covalent radii.", "scale": "The calculation gives only differences, so each functional is made to match one measured line of each element, which no shift depends on: Cl 2p3/2 at 207.39 eV in HCl gas (as given by Beach, 1985); Ge 3d5/2 at 36.85 eV in GeH4 gas (our estimate from the unresolved doublet's 36.9 eV in Perry and Jolly, 1973, on a later calibration).", "known_errors": "Our lab check was on bare and ended faces of Si, Ge, diamond and SiC, small organic molecules on Si and Ge, and bare III–V faces. r²SCAN missed 31 measured shifts between two lines of one element in one sample by 0.12 eV on average, or 25% of their mean size (HSE06 by 0.12 eV and PBEsol by 0.14 eV), and by 0.6 at most, and had the right sign in 24 of the 25 of 0.2 eV or more. It missed 6 distances between lines of unlike elements by 0.17 eV on average, or 0.06% (HSE06 by 0.16 eV and PBEsol by 0.24 eV), and by 0.3 at most. In a change of those from one species or surface to another it missed by 0.23 eV, or 25% of the changes' mean size. That met our own marks. On the molecules by which we chose the PAW files, r²SCAN's shifts differed on average from those of all-electron PySCF, whose whole core relaxes, by 0.09 eV for Cl (3%; 7 molecules; 0.03 eV in the final-state part alone) and 0.04 eV for Ge (1%; 5 molecules; 0.10 eV in the final-state part alone). In tests on a few insulators and semiconductors, a line moved by 0.03 eV on average and 0.16 at most with the holes twice as far apart, at the same coverage (21 holes, in PBEsol); by 0.03 eV on average and 0.10 at most with a thicker slab (9 holes, in PBEsol); by 0.01 eV on average and 0.08 at most with a finer k-mesh (15 holes, in PBEsol); by 0.03 eV on average and 0.13 at most with a cutoff of 600 eV and exact projectors (9 holes, in r²SCAN). No shift of a surface species from a free molecule was checked against measurements, and such a one also has the error of the face's vacuum level. The lines are for this coverage, and include the field of the species in the other cells. In three PBEsol tests outside metals, a quarter of the coverage moved a line by 0.14 to 0.37 eV, or 14 to 27% of the species' change to the vacuum level. A line also depends on its structure: bonds 0.02 Å shorter moved one molecule's Hf 4f by 0.22 eV.", "substrate": {"about": "Its own lines are of a hole on one atom near the clean slab's middle, which is only 4 Å under its outermost atoms, moved by their initial-state shifts to the mean of that element's atoms there.", "binding_energy_eV": {"Ge 3d5/2": {"r²SCAN": 33.8, "HSE06": 33.82, "PBEsol": 33.82}}, "standard_deviation_of_those_atoms'_levels_in_r²SCAN_eV": {"Ge": 0.07}, "electronic_permittivity_in_the_slab's_middle_in_r²SCAN": 17.2, "change_of_the_vacuum_level_from_the_clean_face's_in_r²SCAN_eV": 0.52}, "lines": [{"line": "Cl 2p3/2", "atom": "Cl1", "which_is": "Cl, bonded to Ge of the surface", "atoms_like_it_with_itself": 2, "bond_lengths_ang": {"surface Ge": [2.18]}, "height_over_the_clean_face's_outermost_heavy_atom_ang": 1.6, "binding_energy_eV": {"r²SCAN": 203.08, "HSE06": 203.03, "PBEsol": 203.07}, "shifts": [{"from": "free Cl2's Cl bonded to Cl", "eV": {"r²SCAN": -4.84, "HSE06": -4.87, "PBEsol": -4.84}, "initial-state_part_in_r²SCAN_eV": -2.02, "final-state_part_in_r²SCAN_eV": -2.82}], "in_r²SCAN": {"bader_charge_without_and_with_the_hole_e": [-0.55, 0.08], "species'_gain_of_bader_electrons_with_the_hole": 0.34, "range_of_the_like_atoms'_initial-state_shifts_from_this_one_eV": [0.0, 0.12], "correction_for_the_hole's_images_already_included_eV": 2.45}}, {"line": "Ge 3d5/2", "atom": "Ge2", "which_is": "surface Ge bonded to 3 Ge, and to Cl of the species", "atoms_like_it_with_itself": 2, "bond_lengths_ang": {"Ge": [2.46, 2.46, 2.53], "species Cl": [2.18]}, "height_over_the_clean_face's_outermost_heavy_atom_ang": -0.5, "binding_energy_eV": {"r²SCAN": 34.24, "HSE06": 34.29, "PBEsol": 34.22}, "shifts": [{"from": "the substrate's own line", "eV": {"r²SCAN": 0.44, "HSE06": 0.47, "PBEsol": 0.4}, "initial-state_part_in_r²SCAN_eV": 0.26, "final-state_part_in_r²SCAN_eV": 0.18}], "in_r²SCAN": {"bader_charge_without_and_with_the_hole_e": [0.45, 0.2], "range_of_the_like_atoms'_initial-state_shifts_from_this_one_eV": [0.0, 0.19], "correction_for_the_hole's_images_already_included_eV": 2.2}}], "agreement_of_the_functionals": {"shifts_whose_sign_they_agree_on": 2, "shifts_whose_sign_they_disagree_on": 0, "their_mean_span": "0.05 eV, or 2% of the shifts' mean size"}, "clean_face's_top_atoms'_binding_energies_in_r²SCAN_eV": ["Ge bonded to 3 Ge, 0.0 Å deep: 33.29", "Ge bonded to 4 Ge, 1.6 Å deep: 33.65", "Ge bonded to 3 Ge, 0.8 Å deep: 33.86"], "structure": {"about": "In Å, with z along the outward normal. The atoms with lines are numbered, and the rest of the species and the slab's nearest atoms follow.", "cell_ang": [[11.313, 0.0, 0.0], [0.0, 11.313, 0.0], [0.0, 0.0, 22.0]], "atoms": ["Cl1 0.00 0.00 0.00", "Ge2 -0.46 0.47 -2.08", "Cl -2.80 2.81 -0.01", "Ge -2.25 2.25 -2.04", "Ge -1.59 -1.42 -3.19", "Ge 1.42 1.59 -3.19"]}, "run_times": ["the ground state of a slab in VASP, in PBEsol and then r²SCAN, with its answer to a field (74 atoms): 1,760 s on 16 vCPUs (AMD EPYC).", "the ground state of a slab in VASP, in PBEsol and then r²SCAN and then HSE06 (74 atoms): 3,030 s on 16 vCPUs (AMD EPYC).", "a core hole of a slab in VASP, in PBEsol and then r²SCAN, 2 runs (74 atoms): 379 to 654 s each on 16 vCPUs (AMD EPYC).", "a core hole of a slab in VASP, in PBEsol and then r²SCAN and then HSE06, 2 runs (74 atoms): 1,533 to 2,070 s each on 16 vCPUs (AMD EPYC)."]}